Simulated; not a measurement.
{"formula": "Sr6GaN5", "space_group": "P6_3/mcm", "property": "quasiparticle band gap", "method": {"name": "G₀W₀ from r²SCAN, without phonons or spin–orbit coupling, but for the values that name the coupling", "program": "dft", "known_error": "In our tests on 44 semiconductors without heavy atoms, none an oxide, G₀W₀ from r²SCAN missed the measured band gap by 0.15 eV on average, and was more often too wide."}, "notes": ["For the gap with spin–orbit coupling, each band edge is moved as the coupling moves it in r²SCAN.", "The DFT code gives the quasiparticle levels, and our own scripts extrapolate them in plane waves and k-points and interpolate them onto a denser mesh of k-points.", "Coordinates of k are in the reciprocal axes of the conventional cell."], "caution": "Some of these results are doubtful; see the notes after them.", "structure": {"cell": {"a": 6.671, "c": 12.989}, "sites": [["Sr", "12k", 0.4077, 0, 0.1241], ["Ga", "2a", 0, 0, 0.25], ["N", "4d", "1/3", "2/3", 0], ["N", "6g", 0.7161, 0, 0.25]], "relaxed_in": "r²SCAN", "starting_structure": "a measured one from the Crystallography Open Database"}, "values": {"band_gap_eV": 1.28, "gap_type": "direct, or nearly so", "valence_top_at": "Γ", "conduction_bottom_at": "Γ", "least_direct_gap_eV": 1.28, "numerical_error_eV": 0.08, "quasiparticle_weight_at_valence_top": 0.71, "quasiparticle_weight_at_conduction_bottom": 0.79, "gap_between_the_same_states_in_r²SCAN_eV": 0.53, "gap_between_the_same_states_with_bare_exchange_eV": 7.0, "band_gap_with_spin_orbit_eV": 1.28, "least_direct_gap_with_spin_orbit_eV": 1.28}, "ground_state": {"method": "r²SCAN", "program": "dft", "energy_above_hull_meV_per_atom": 0, "band_gap_eV": 0.53, "magnetic_order": "none"}, "notes_on_the_results": {"notes": ["Other k-points, in another valley or along a flat band, lie so near an edge in energy that whether the gap is direct is too close to tell. Taken at face value, the valence band is 0.05 eV lower at a point near k = (0.12, 0.12, 0.2) than at Γ.", "On 32 k-points, with the screening and the empty bands cut off at 100 eV, G₀W₀'s gap is an unconverged 0.81 eV. Extrapolating the mesh, from 18 and 32 points, changes that by +0.01 eV. Extrapolating the basis, by runs with harder PAW files and cutoffs of up to 260 eV on a coarser mesh, and by a remainder that is fitted to higher cutoffs in small cells, changes it by +0.46 eV. The numerical error is about ±0.08 eV, mostly from the basis.", "Spin–orbit coupling changes r²SCAN's gap by under 0.02 eV."]}, "run_times": {"this_property": ["G₀W₀@r²SCAN quasiparticle energies with their ground state, 3 runs (24 atoms): from 47 s (18 k-points, 1,235 bands, 100 eV screening cutoff) to 62 s (32 k-points, 1,235 bands, 100 eV screening cutoff) on 16 vCPUs (AMD EPYC), summing to 2.7 min.", "G₀W₀@r²SCAN quasiparticle energies with their ground state, 2 runs (24 atoms, 4 k-points): 29 s (1,235 bands, 100 eV screening cutoff) and 77 s (1,329 bands, 105 eV screening cutoff) on 4 vCPUs (AMD EPYC).", "G₀W₀@r²SCAN quasiparticle energies with their ground state (24 atoms, 4 k-points, 4,872 bands, 260 eV screening cutoff): 2.9 min on 60 vCPUs (Intel Xeon).", "r²SCAN single point with band energies (24 atoms, 75 k-points, bands at 6 k-points): 30 s on 4 vCPUs (Intel Xeon).", "r²SCAN+SOC single point with band energies (24 atoms, 48 k-points, with a search for the band edges over many further k-points): 25 s on 16 vCPUs (AMD EPYC).", "Together these used 3.9 vCPU-hours."]}}